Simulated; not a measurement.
{"formula": "Tb3GaO6", "space_group": "Cmc2_1", "property": "phonon spectrum", "method": {"name": "harmonic phonons by finite displacements in r²SCAN", "program": "Our DFT code for the forces and phonopy 4.13 for the interpolation, with our own scripts for the force constants and sums", "known_error": "In our tests of r²SCAN on insulators without moments, the highest optical frequency at Γ, without any longitudinal shift, was typically 1.3% from the measured one (91 crystals) and the entropy at 298 K 1.2% (62), with nine in ten within about 6 and 4%, but one soft polar mode was 30% too low."}, "notes": ["The force constants are from frozen waves at 6 distinct wavevectors, on a superlattice that is at least 10 Å across.", "The LO–TO splitting is from Born charges and ε∞ found by perturbation theory in our DFT code with r²SCAN.", "The optical frequencies at Γ are without the shift of the longitudinal modes.", "The sums over the modes are given whether or not the crystal survives to each temperature, and leave out anharmonicity and thermal expansion.", "The sums also lack the part of the 4f electrons that are held in the core.", "An instability between the calculated wavevectors could be missed, as could a weak one to a uniform strain.", "The Debye temperature is that of a Debye spectrum with the same mean frequency, and can lie far from the usual one, which rests on the sound waves.", "The dispersion's lines are in the reciprocal axes of the conventional cell, and run from Γ up to the wave that doubles the primitive cell. A point with * is interpolated, which is least sure for the lowest branches, and can make a real mode imaginary. At ζ = 0 the longitudinal modes have their shift for that direction.", "Wavevectors q are in the reciprocal axes of the conventional cell. After ≡ comes the shortest equivalent one.", "Our tests of these vibrations against measurement had no crystal with a partly filled 4f shell in the core.", "The remaining notes are on the crystal's structure and ground state.", "Tb is calculated as trivalent, with its 4f electrons held in the core, so their moment and levels are left out. Its PAW file is pslibrary's, regenerated with an added f projector that was set by agreement with VASP.", "Tb's filled 4f level can really lie above the anions' bands, and narrow the gap greatly.", "The gap in r²SCAN is usually too narrow, unless a real 4f level lies inside it."], "values": {"has_imaginary_modes": false, "highest_frequency_cm-1": 683, "optical_frequencies_at_gamma_cm-1": [75, 100, 109, 114, 115, 118, 126, 130, 134, 135, 143, 161, 162, 174, 174, 183, 188, 197, 216, 226, 242, 246, 246, 251, 298, 309, 312, 318, 341, 349, 354, 356, 357, 358, 360, 368, 380, 390, 404, 418, 429, 429, 433, 454, 492, 525, 555, 565, 566, 580, 587, 592, 613, 619, 641, 646, 673], "highest_longitudinal_frequency_at_gamma_cm-1": 683, "frequencies_at_zone_boundary_cm-1": {"q = (1/2, 1/2, 0)": [60, 67, 67, 74, 98, 108, 113, 122, 124, 127, 129, 130, 137, 138, 144, 167, 174, 180, 184, 187, 201, 207, 218, 221, 243, 259, 269, 303, 317, 323, 336, 341, 342, 348, 355, 359, 370, 372, 380, 383, 397, 404, 416, 430, 446, 456, 496, 498, 519, 559, 573, 576, 577, 602, 607, 625, 628, 635, 668, 668], "q = (1, 0, 0) ≡ (0, 1, 0)": [64, 71, 72, 89, 99, 101, 101, 111, 113, 127, 130, 136, 152, 153, 160, 166, 177, 181, 181, 188, 193, 194, 201, 212, 238, 251, 252, 295, 295, 325, 328, 332, 343, 352, 371, 373, 373, 379, 382, 394, 397, 402, 413, 424, 450, 452, 490, 505, 509, 561, 569, 592, 601, 604, 607, 610, 624, 627, 655, 682], "q = (0, 0, 1/2)": [66, 66, 78, 78, 91, 91, 103, 103, 118, 118, 129, 129, 145, 145, 169, 169, 184, 184, 192, 192, 199, 199, 230, 230, 253, 253, 292, 292, 297, 297, 318, 318, 349, 349, 365, 365, 370, 370, 405, 405, 423, 423, 444, 444, 450, 450, 519, 519, 520, 520, 560, 560, 569, 569, 591, 591, 657, 657, 668, 668], "q = (1, 0, 1/2)": [77, 77, 92, 92, 101, 101, 115, 115, 116, 116, 135, 135, 158, 158, 163, 163, 174, 174, 180, 180, 201, 201, 215, 215, 249, 249, 288, 288, 306, 306, 339, 339, 347, 347, 368, 368, 371, 371, 412, 412, 416, 416, 440, 440, 446, 446, 505, 505, 529, 529, 555, 555, 591, 591, 596, 596, 642, 642, 665, 665], "q = (1/2, 1/2, 1/2)": [78, 78, 91, 91, 101, 101, 110, 110, 119, 119, 124, 124, 148, 148, 168, 168, 183, 183, 185, 185, 198, 198, 222, 222, 260, 260, 290, 290, 312, 312, 334, 334, 352, 352, 359, 359, 373, 373, 395, 395, 414, 414, 439, 439, 455, 455, 514, 514, 523, 523, 558, 558, 572, 572, 604, 604, 649, 649, 663, 663]}, "dispersion_cm-1": {"(ζ, 0, 0)": {"ζ = 0": [0, 0, 0, 75, 100, 110, 114, 115, 118, 126, 130, 134, 135, 143, 161, 174, 174, 176, 183, 187, 197, 218, 226, 242, 246, 246, 252, 298, 309, 318, 338, 349, 354, 356, 357, 357, 360, 363, 380, 390, 404, 418, 421, 429, 433, 454, 492, 501, 525, 555, 565, 566, 580, 587, 613, 619, 641, 646, 658, 673], "ζ = 1/2*": [46, 47, 85, 95, 96, 98, 101, 114, 123, 126, 132, 134, 139, 146, 161, 164, 175, 177, 178, 184, 192, 212, 222, 224, 239, 261, 265, 301, 312, 330, 332, 340, 345, 348, 354, 366, 369, 373, 376, 394, 399, 402, 410, 425, 447, 460, 490, 503, 520, 564, 566, 571, 582, 596, 617, 619, 631, 633, 666, 672], "ζ = 1": [64, 71, 72, 89, 99, 101, 101, 111, 113, 127, 130, 136, 152, 153, 160, 166, 177, 181, 181, 188, 193, 194, 201, 212, 238, 251, 252, 295, 295, 325, 328, 332, 343, 352, 371, 373, 373, 379, 382, 394, 397, 402, 413, 424, 450, 452, 490, 505, 509, 561, 569, 592, 601, 604, 607, 610, 624, 627, 655, 682]}, "(0, ζ, 0)": {"ζ = 0": [0, 0, 0, 75, 100, 109, 115, 116, 118, 126, 130, 134, 135, 143, 161, 162, 174, 174, 185, 197, 198, 216, 226, 242, 246, 246, 251, 298, 309, 312, 341, 345, 354, 356, 357, 358, 360, 368, 380, 390, 404, 418, 425, 429, 429, 452, 492, 495, 526, 555, 565, 580, 586, 592, 613, 619, 629, 646, 649, 676], "ζ = 1/2*": [38, 42, 75, 82, 97, 104, 106, 114, 115, 125, 129, 132, 138, 147, 161, 166, 176, 179, 185, 189, 201, 205, 214, 223, 243, 253, 253, 296, 305, 318, 334, 337, 345, 350, 365, 366, 367, 372, 385, 392, 401, 406, 410, 430, 448, 452, 493, 499, 514, 561, 567, 582, 594, 598, 613, 616, 624, 641, 652, 679], "ζ = 1": [64, 71, 72, 89, 99, 101, 101, 111, 113, 127, 130, 136, 152, 153, 160, 166, 177, 181, 181, 188, 193, 194, 201, 212, 238, 251, 252, 295, 295, 325, 328, 332, 343, 352, 371, 373, 373, 379, 382, 394, 397, 402, 413, 424, 450, 452, 490, 505, 509, 561, 569, 592, 601, 604, 607, 610, 624, 627, 655, 682]}, "(0, 0, ζ)": {"ζ = 0": [0, 0, 0, 75, 100, 109, 114, 115, 118, 126, 130, 134, 135, 143, 161, 162, 174, 183, 187, 194, 198, 216, 226, 242, 246, 246, 251, 298, 312, 314, 318, 341, 349, 354, 357, 358, 360, 368, 380, 390, 395, 411, 429, 429, 433, 454, 492, 525, 530, 558, 565, 566, 581, 587, 592, 613, 641, 646, 673, 683], "ζ = 1/4*": [38, 42, 76, 92, 93, 102, 105, 106, 119, 119, 121, 130, 135, 143, 152, 170, 183, 184, 190, 203, 206, 207, 227, 229, 248, 253, 262, 297, 306, 311, 315, 339, 343, 357, 360, 360, 364, 371, 387, 403, 404, 427, 431, 431, 439, 456, 493, 520, 526, 555, 557, 567, 575, 577, 590, 604, 648, 650, 670, 678], "ζ = 1/2": [66, 66, 78, 78, 91, 91, 103, 103, 118, 118, 129, 129, 145, 145, 169, 169, 184, 184, 192, 192, 199, 199, 230, 230, 253, 253, 292, 292, 297, 297, 318, 318, 349, 349, 365, 365, 370, 370, 405, 405, 423, 423, 444, 444, 450, 450, 519, 519, 520, 520, 560, 560, 569, 569, 591, 591, 657, 657, 668, 668]}}, "density_of_states": {"bin_width_cm-1": 40, "percent_of_modes": [0, 4, 11, 9, 10, 5, 5, 5, 9, 8, 7, 4, 4, 3, 6, 4, 5, 0]}, "mean_frequency_cm-1": 325, "mean_frequency_by_element_cm-1": {"Tb": 145, "Ga": 252, "O": 427}, "debye_temperature_of_the_mean_frequency_K": 624, "widest_gap_cm-1": 28, "branch_groups": [{"branches": 46, "range_cm-1": [0, 462], "kinetic_energy_percent": {"O": 50, "Tb": 39, "Ga": 11}}, {"branches": 14, "range_cm-1": [490, 683], "kinetic_energy_percent": {"O": 93}}], "zero_point_energy_meV_per_atom": 60.5, "vibrational_free_energy_meV_per_atom": {"50 K": 60, "100 K": 58, "200 K": 48, "298 K": 30, "600 K": -63, "1000 K": -243}, "vibrational_entropy_J_per_K_mol_atoms": {"50 K": 1.5, "100 K": 5.6, "200 K": 14.2, "298 K": 21.4, "600 K": 36.7, "1000 K": 48.9}, "isochoric_heat_capacity_J_per_K_mol_atoms": {"50 K": 3.5, "100 K": 8.7, "200 K": 16.1, "298 K": 19.8, "600 K": 23.4, "1000 K": 24.4}, "isochoric_specific_heat_at_298_K_J_per_g_K": 0.308, "mean_on_site_force_constant_N_per_m": {"Tb": 246, "Ga": 363, "O": 191}, "rms_displacement_along_one_axis_at_298_K_Å": {"Tb": 0.064, "Ga": 0.066, "O": 0.076}, "rms_displacement_along_one_axis_at_0_K_Å": {"Tb": 0.03, "Ga": 0.036, "O": 0.054}, "rms_displacement_by_axis_at_298_K_Å": {"Tb": {"a": 0.063, "b": 0.065, "c": 0.062}, "Ga": {"a": 0.074, "b": 0.066, "c": 0.058}, "O": {"a": 0.079, "b": 0.076, "c": 0.074}}}, "structure": {"cell": {"a": 8.885, "b": 11.135, "c": 5.429}, "sites": [["Tb", "4a", 0, 0.1026, 0], ["Tb", "8b", 0.1929, 0.3946, 0.0473], ["Ga", "4a", 0, 0.3071, 0.5786], ["O", "4a", 0, 0.2841, 0.2439], ["O", "4a", 0, 0.4606, 0.7187], ["O", "8b", 0.1573, 0.237, 0.7549], ["O", "8b", 0.1601, 0.0158, 0.2747]], "relaxed_in": "r²SCAN", "starting_structure": "a measured one from the Crystallography Open Database"}, "ground_state": {"method": "r²SCAN", "program": "our DFT code", "energy_above_hull_meV_per_atom": 0, "magnetic_order_without_4f_moments": "none"}, "notes_on_the_results": {"notes": ["The zone's boundary is listed only where a wave doubles the cell. The softest mode there has 84% of its kinetic energy on Tb. Tb moves furthest."]}, "run_times": {"this_property": ["Our DFT code, r²SCAN single point (20 atoms, 64 k-points): 31 s on 4 vCPUs (AMD EPYC).", "Our DFT code, r²SCAN single point, 145 runs: from 9 s (20 atoms, 64 k-points) to 32 s (40 atoms, 32 k-points) on 16 vCPUs (AMD EPYC), summing to 49 min.", "Our DFT code, r²SCAN DFPT permittivity and Born charges with their ground state (20 atoms, 48 k-points, 96-point k-mesh for the field's response in a reduced basis): 2.5 min on 16 vCPUs (AMD EPYC).", "phonopy, phonon spectrum and thermal properties from given force constants (20 atoms): 8 s on 4 vCPUs (Intel Xeon).", "phonopy, phonon density of states from given force constants (20 atoms): 3 s on 4 vCPUs (Intel Xeon).", "phonopy, phonon dispersion from given force constants (20 atoms): 1 s on 4 vCPUs (Intel Xeon).", "Together these used 14 vCPU-hours."]}}